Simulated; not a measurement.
{"material": "amorphous P₀.₉Nb₀.₁O₂.₅ on monolayer MoSe₂", "family": "amorphous insulators on monolayer channels", "design": {"channel": "MoSe2", "host": "P", "guest": "Nb", "share": 0.1, "nitrogen": 0}, "what": "one periodic stack of amorphous P₀.₉Nb₀.₁O₂.₅ and monolayer MoSe₂, with two interfaces", "formula": "Mo12Nb4H8O99P34Se24", "method": "A stack is periodic, with one perfect trigonal prismatic sheet of 12 formula units between the two faces of a film of the insulator. The film was melted and quenched alone by the learned potential PET-MAD, with every mass set to 25 u, and four hydrogens on each face, which extra anions balance (two H₂O in an oxide). Restraints kept it within 21 Å, the anions apart, and each hydrogen on an anion near its face. That potential, with D3's dispersion, laid the sheet on the film and set the stack's height. Then r²SCAN+rVV10 relaxed its atoms for up to about eight steps at Γ, and r²SCAN at one other k-point lined up the sheet and the film's middle by the potentials at their atoms. The insulator's edges are medians over 6 cells of the glass alone, which PET-MAD quenched and r²SCAN relaxed. They are from PBE0 with 1/ε∞ of exact exchange, in one snapshot of PET-MAD's zero-point and 300 K vibrations. The sheet is cut from the 2H crystal, as r²SCAN+rVV10 relaxes that. Its edges are the free sheet's in HSE06, each moved as spin–orbit coupling moves r²SCAN's. The code is our DFT code, but for the crystal, the spin–orbit shifts and the glass's ε∞, which are VASP's.", "check_against_measurements": {"summary": "This method failed its check, against 20 barriers for holes by photoemission on MoS₂ and WS₂ of one or more layers. A change of insulator was 1.31 eV off (root mean square), where 0.5 was allowed and predicting no change gives 1.28. The values were 1.0 eV off, and the worst, one each of TiO₂ and ZnO, 2.5 eV. Three changes of channel on silica were 0.95 eV off, against 0.57. Six conduction edges by internal photoemission were from 0.4 eV too low to 1.4 eV too high. These figures are from before hydrogen was tethered to the anions in the melt. The channel's gap, which the barrier for electrons subtracts, is unchecked, as are the density, the permittivity and the bonds.", "properties": {}}, "caveats": ["The barriers rest on the dipoles of the film's faces, which the potential and the assumed amount of hydrogen set, and the standard errors leave that out. The potential feels no long-range field, and nothing keeps a film unpolarised. So a stack's barriers are for the film's middle, between faces whose own can differ by 2 eV. An insulator that is grown on a sheet may meet it quite differently, and its screening of the sheet's gap isn't included.", "A stack has a gap if r²SCAN gives it over 0.3 eV at its one k-point. The others are averaged in, and the mean is unsound if they are the majority.", "By our own rule, a cell is partly crystallised if its cations' strongest Bragg peak is over half a perfect crystal's. Glassy ones have 0.15 to 0.4 of it, and some lie between.", "The hybrid's gaps of these glasses can miss those of real films by about 2 eV either way. Silica's is 9.9 eV against a measured 8.9 (Afanas'ev and Stesmans, 2000).", "The quick quench leaves defects in some films, such as molecules of water, or silicon with under four anions."], "this_stack": {"electron_barrier_ev": null, "hole_barrier_ev": null, "r2scan_gap_at_one_k_point_ev": 0.039}, "mean_of_all_stacks": {"electron_barrier_ev": null, "hole_barrier_ev": null, "percent_with_a_gap": 6.25}, "partly_crystallised": false, "strongest_bragg_peak_of_the_cations": 0.207, "closest_pair_across_without_hydrogen": {"atoms": "Se–O", "angstrom": 2.94}, "hydrogens_on_no_anion": 0, "oxygens_with_two_or_more_hydrogens": 0, "quench_ps": 14.7, "structure_from_learned_potential": {"lattice_angstrom": [[11.46, 0.0, 0.0], [-5.73, 9.924, 0.0], [0.0, 0.0, 29.366]], "sites_fractional": [["Mo", 0.1699, 0.6767, 0.0644], ["Se", 0.8352, 0.3434, 0.0104], ["Se", 0.8355, 0.3439, 0.1228], ["Mo", 0.3354, 0.01, 0.0655], ["Se", 0.0005, 0.6763, 0.009], ["Se", 0.0046, 0.6785, 0.1199], ["Mo", 0.1691, 0.177, 0.0657], ["Se", 0.8343, 0.8434, 0.0087], ["Se", 0.8362, 0.8439, 0.1218], ["Mo", 0.3361, 0.5102, 0.0659], ["Se", 0.0025, 0.1776, 0.0096], ["Se", 0.0021, 0.176, 0.1218], ["Mo", 0.5027, 0.8429, 0.0653], ["Se", 0.1689, 0.5082, 0.009], ["Se", 0.1695, 0.5116, 0.122], ["Mo", 0.5021, 0.3439, 0.0663], ["Se", 0.1696, 0.0113, 0.0088], ["Se", 0.1682, 0.0095, 0.1217], ["Mo", 0.6689, 0.6765, 0.0658], ["Se", 0.3362, 0.3437, 0.0095], ["Se", 0.3349, 0.3437, 0.1224], ["Mo", 0.8353, 0.01, 0.0654], ["Se", 0.503, 0.6756, 0.0096], ["Se", 0.5024, 0.677, 0.1222], ["Mo", 0.6682, 0.1764, 0.0663], ["Se", 0.3365, 0.8444, 0.0086], ["Se", 0.3354, 0.8424, 0.1211], ["Mo", 0.8344, 0.5101, 0.066], ["Se", 0.5021, 0.1773, 0.0101], ["Se", 0.5009, 0.1762, 0.1224], ["Mo", 0.002, 0.8444, 0.0648], ["Se", 0.6681, 0.5095, 0.0093], ["Se", 0.6684, 0.5109, 0.1226], ["Mo", 0.0024, 0.3433, 0.0662], ["Se", 0.6687, 0.0108, 0.0092], ["Se", 0.6686, 0.009, 0.1221], ["O", 0.244, 0.8123, 0.2271], ["O", 0.4333, 0.9507, 0.8851], ["O", 0.8396, 0.6412, 0.8985], ["O", 0.9103, 0.1183, 0.6075], ["O", 0.2848, 0.7654, 0.3526], ["O", 0.4135, 0.7276, 0.9135], ["P", 0.8016, 0.5573, 0.4694], ["O", 0.6882, 0.5227, 0.3643], ["O", 0.1161, 0.2855, 0.8493], ["O", 0.4841, 0.0076, 0.2229], ["P", 0.9218, 0.3196, 0.2518], ["O", 0.6442, 0.3087, 0.4025], ["P", 0.6649, 0.2136, 0.7957], ["O", 0.2808, 0.1866, 0.2956], ["O", 0.3223, 0.8075, 0.7693], ["O", 0.7558, 0.2561, 0.7541], ["O", 0.4081, 0.5545, 0.859], ["O", 0.3407, 0.4984, 0.3948], ["O", 0.9656, 0.6689, 0.2134], ["O", 0.1457, 0.3112, 0.3522], ["O", 0.5071, 0.9861, 0.3653], ["O", 0.8982, 0.0865, 0.8184], ["P", 0.2506, 0.666, 0.7462], ["O", 0.5573, 0.0648, 0.7998], ["O", 0.0893, 0.1419, 0.6946], ["O", 0.043, 0.5963, 0.9106], ["O", 0.4727, 0.8277, 0.2973], ["Nb", 0.731, 0.4205, 0.7363], ["O", 0.9591, 0.5595, 0.8396], ["O", 0.7801, 0.2174, 0.2459], ["P", 0.0328, 0.2986, 0.4796], ["P", 0.3873, 0.6183, 0.6684], ["O", 0.9159, 0.1523, 0.4671], ["P", 0.7569, 0.3648, 0.6272], ["P", 0.4146, 0.8916, 0.3326], ["O", 0.96, 0.927, 0.5924], ["O", 0.7623, 0.2451, 0.8387], ["P", 0.4794, 0.705, 0.8703], ["P", 0.8925, 0.5687, 0.254], ["O", 0.7976, 0.4049, 0.9021], ["O", 0.1679, 0.1781, 0.2198], ["O", 0.1208, 0.6163, 0.6297], ["P", 0.4853, 0.2493, 0.408], ["O", 0.9244, 0.5785, 0.4999], ["O", 0.1055, 0.6042, 0.7404], ["O", 0.6244, 0.3294, 0.611], ["P", 0.1981, 0.1013, 0.2531], ["P", 0.9615, 0.9519, 0.3117], ["O", 0.1031, 0.0594, 0.836], ["O", 0.7982, 0.4249, 0.6761], ["O", 0.8385, 0.5639, 0.7629], ["O", 0.1412, 0.521, 0.3749], ["O", 0.8295, 0.8645, 0.2914], ["P", 0.1791, 0.6189, 0.3285], ["O", 0.3567, 0.9596, 0.2974], ["O", 0.421, 0.1431, 0.4409], ["O", 0.6074, 0.3081, 0.7944], ["Nb", 0.3889, 0.9161, 0.8258], ["Nb", 0.5315, 0.5402, 0.3769], ["P", 0.6705, 0.7969, 0.6501], ["O", 0.8931, 0.1714, 0.3716], ["O", 0.7055, 0.888, 0.6896], ["O", 0.836, 0.4126, 0.3468], ["Nb", 0.266, 0.4281, 0.8148], ["O", 0.7955, 0.904, 0.4546], ["O", 0.1555, 0.6323, 0.4665], ["O", 0.5995, 0.1871, 0.9047], ["O", 0.4451, 0.4111, 0.324], ["O", 0.7019, 0.687, 0.6481], ["O", 0.4694, 0.579, 0.7051], ["O", 0.1187, 0.348, 0.4329], ["O", 0.1581, 0.5165, 0.8524], ["O", 0.8268, 0.7061, 0.4641], ["O", 0.8798, 0.4737, 0.5966], ["O", 0.2912, 0.5863, 0.3054], ["P", 0.8639, 0.9713, 0.5849], ["O", 0.168, 0.3073, 0.7634], ["O", 0.8353, 0.9929, 0.533], ["O", 0.8317, 0.2043, 0.9156], ["O", 0.4742, 0.7918, 0.8322], ["O", 0.2868, 0.5727, 0.7764], ["P", 0.7591, 0.4416, 0.3794], ["P", 0.1892, 0.2188, 0.7284], ["O", 0.4344, 0.4627, 0.7786], ["O", 0.5259, 0.6641, 0.3325], ["O", 0.9836, 0.089, 0.9001], ["O", 0.6681, 0.4578, 0.4843], ["O", 0.5303, 0.2829, 0.2761], ["O", 0.476, 0.6501, 0.2459], ["P", 0.9119, 0.0166, 0.486], ["O", 0.4347, 0.2028, 0.3558], ["O", 0.0812, 0.5474, 0.5468], ["O", 0.2281, 0.1265, 0.7606], ["P", 0.0348, 0.5117, 0.5985], ["O", 0.3411, 0.6974, 0.7017], ["O", 0.8354, 0.2282, 0.5463], ["O", 0.9587, 0.4707, 0.2478], ["O", 0.0221, 0.3675, 0.6047], ["O", 0.3353, 0.3225, 0.7072], ["O", 0.7475, 0.4825, 0.2348], ["O", 0.0139, 0.9484, 0.3566], ["O", 0.2957, 0.0545, 0.2308], ["O", 0.9878, 0.3228, 0.3002], ["O", 0.1183, 0.3134, 0.5178], ["O", 0.5792, 0.4434, 0.7186], ["P", 0.2484, 0.1294, 0.8139], ["O", 0.6266, 0.7488, 0.8857], ["P", 0.3405, 0.9476, 0.2437], ["P", 0.8965, 0.5555, 0.8891], ["O", 0.9657, 0.3911, 0.4787], ["O", 0.0245, 0.3164, 0.217], ["P", 0.4481, 0.6773, 0.2916], ["O", 0.3058, 0.0368, 0.822], ["O", 0.9977, 0.1155, 0.302], ["O", 0.7153, 0.8847, 0.6024], ["O", 0.0396, 0.0207, 0.4855], ["O", 0.2018, 0.7586, 0.85], ["O", 0.0803, 0.9702, 0.2722], ["O", 0.5037, 0.7311, 0.6409], ["P", 0.7484, 0.2491, 0.892], ["O", 0.6319, 0.7121, 0.5075], ["O", 0.9196, 0.6351, 0.298], ["O", 0.2831, 0.4996, 0.6461], ["P", 0.7092, 0.7459, 0.4659], ["P", 0.1914, 0.4232, 0.3896], ["P", 0.1099, 0.6127, 0.8597], ["O", 0.6284, 0.6815, 0.421], ["O", 0.4709, 0.3773, 0.4125], ["P", 0.4349, 0.2778, 0.3107], ["P", 0.0133, 0.13, 0.8485], ["O", 0.3252, 0.2711, 0.8313], ["P", 0.8837, 0.233, 0.5924], ["P", 0.9885, 0.2161, 0.3345], ["O", 0.8495, 0.5298, 0.4213], ["P", 0.4554, 0.4529, 0.7284], ["O", 0.7869, 0.2405, 0.6299], ["P", 0.043, 0.5461, 0.4955], ["H", 0.6748, 0.4137, 0.2543], ["H", 0.5604, 0.0841, 0.2379], ["H", 0.0659, 0.2608, 0.2238], ["H", 0.0621, 0.7279, 0.22], ["H", 0.9199, 0.1168, 0.911], ["H", 0.532, 0.0857, 0.8985], ["H", 0.417, 0.8167, 0.9104], ["H", 0.675, 0.7136, 0.8689]]}, "structure_after_r2scan": {"lattice_angstrom": [[11.46, 0.0, 0.0], [-5.73, 9.924, 0.0], [0.0, 0.0, 29.366]], "sites_fractional": [["Mo", 0.2358, 0.7483, 0.0666], ["Se", 0.901, 0.4175, 0.0113], ["Se", 0.9016, 0.4183, 0.1245], ["Mo", 0.4048, 0.0861, 0.0669], ["Se", 0.0695, 0.7523, 0.0103], ["Se", 0.0721, 0.7541, 0.1229], ["Mo", 0.2369, 0.2495, 0.0667], ["Se", 0.9002, 0.9169, 0.0109], ["Se", 0.9038, 0.9187, 0.1248], ["Mo", 0.4049, 0.5867, 0.068], ["Se", 0.07, 0.2527, 0.0107], ["Se", 0.0728, 0.2528, 0.1235], ["Mo", 0.5674, 0.9172, 0.0679], ["Se", 0.2365, 0.5822, 0.0106], ["Se", 0.2358, 0.5845, 0.1247], ["Mo", 0.567, 0.4179, 0.068], ["Se", 0.2367, 0.0839, 0.0098], ["Se", 0.2367, 0.0844, 0.1233], ["Mo", 0.7365, 0.7491, 0.0685], ["Se", 0.4032, 0.4197, 0.0107], ["Se", 0.4007, 0.417, 0.1247], ["Mo", 0.9052, 0.0863, 0.0677], ["Se", 0.5723, 0.7521, 0.0119], ["Se", 0.5701, 0.752, 0.1253], ["Mo", 0.7355, 0.2488, 0.0679], ["Se", 0.4028, 0.9172, 0.0102], ["Se", 0.3998, 0.916, 0.1234], ["Mo", 0.9043, 0.5868, 0.0676], ["Se", 0.571, 0.2536, 0.0112], ["Se", 0.5691, 0.2509, 0.1247], ["Mo", 0.0679, 0.9192, 0.0668], ["Se", 0.7353, 0.5839, 0.0112], ["Se", 0.7357, 0.5825, 0.1248], ["Mo", 0.0676, 0.4184, 0.0677], ["Se", 0.7356, 0.0828, 0.0114], ["Se", 0.7362, 0.0832, 0.1248], ["O", 0.2311, 0.798, 0.2213], ["O", 0.4578, 0.9433, 0.8878], ["O", 0.8592, 0.645, 0.8977], ["O", 0.8427, 0.096, 0.6037], ["O", 0.2476, 0.7369, 0.3501], ["O", 0.4313, 0.7165, 0.9173], ["P", 0.8047, 0.5482, 0.4554], ["O", 0.6475, 0.5011, 0.3607], ["O", 0.1417, 0.2765, 0.8582], ["O", 0.4647, 0.003, 0.2242], ["P", 0.8673, 0.2893, 0.2501], ["O", 0.6128, 0.2887, 0.398], ["P", 0.6826, 0.2051, 0.7982], ["O", 0.239, 0.1485, 0.2974], ["O", 0.3416, 0.7967, 0.7726], ["O", 0.7729, 0.249, 0.7564], ["O", 0.4251, 0.5428, 0.8637], ["O", 0.2962, 0.4648, 0.3928], ["O", 0.9216, 0.6378, 0.2076], ["O", 0.1021, 0.2845, 0.3471], ["O", 0.4733, 0.9545, 0.3625], ["O", 0.9272, 0.0779, 0.8257], ["P", 0.2608, 0.651, 0.7528], ["O", 0.5758, 0.0559, 0.8022], ["O", 0.0876, 0.1257, 0.702], ["O", 0.0528, 0.5865, 0.9123], ["O", 0.4316, 0.7958, 0.2935], ["Nb", 0.7434, 0.4112, 0.739], ["O", 0.9786, 0.5589, 0.8401], ["O", 0.723, 0.194, 0.2459], ["P", 0.9917, 0.2699, 0.4754], ["P", 0.3622, 0.5758, 0.6722], ["O", 0.8707, 0.1243, 0.4642], ["P", 0.7404, 0.3771, 0.6283], ["P", 0.3782, 0.8621, 0.3299], ["O", 0.9205, 0.9247, 0.5918], ["O", 0.7804, 0.2348, 0.8409], ["P", 0.4982, 0.6943, 0.8744], ["P", 0.8563, 0.5475, 0.2515], ["O", 0.8024, 0.405, 0.899], ["O", 0.145, 0.1658, 0.2201], ["O", 0.1092, 0.5926, 0.6231], ["P", 0.4555, 0.2263, 0.4084], ["O", 0.9475, 0.5959, 0.4778], ["O", 0.1149, 0.5923, 0.7517], ["O", 0.6118, 0.3674, 0.6199], ["P", 0.1665, 0.0785, 0.2513], ["P", 0.9148, 0.923, 0.3016], ["O", 0.1272, 0.0488, 0.8494], ["O", 0.8026, 0.4225, 0.6768], ["O", 0.8486, 0.5574, 0.7644], ["O", 0.0996, 0.493, 0.3727], ["O", 0.7897, 0.8431, 0.2762], ["P", 0.1401, 0.5915, 0.3256], ["O", 0.3213, 0.933, 0.2957], ["O", 0.4016, 0.1228, 0.4426], ["O", 0.6235, 0.2983, 0.7978], ["Nb", 0.4096, 0.906, 0.8292], ["Nb", 0.4882, 0.5117, 0.3764], ["P", 0.6312, 0.7756, 0.6481], ["O", 0.8503, 0.1366, 0.3676], ["O", 0.6471, 0.8696, 0.6853], ["O", 0.7696, 0.3772, 0.3311], ["Nb", 0.2824, 0.4163, 0.8201], ["O", 0.7571, 0.8759, 0.4514], ["O", 0.164, 0.5865, 0.4645], ["O", 0.6317, 0.1761, 0.911], ["O", 0.3959, 0.3773, 0.3256], ["O", 0.6952, 0.6916, 0.6525], ["O", 0.4593, 0.545, 0.7046], ["O", 0.0708, 0.3083, 0.4277], ["O", 0.1688, 0.5022, 0.8559], ["O", 0.81, 0.6878, 0.4474], ["O", 0.8604, 0.4767, 0.5951], ["O", 0.2519, 0.5558, 0.3041], ["P", 0.8149, 0.9541, 0.582], ["O", 0.1799, 0.2952, 0.7697], ["O", 0.7837, 0.9677, 0.5299], ["O", 0.882, 0.2382, 0.917], ["O", 0.4916, 0.7792, 0.8359], ["O", 0.3039, 0.5622, 0.7816], ["P", 0.7176, 0.4159, 0.3697], ["P", 0.1903, 0.1976, 0.7355], ["O", 0.4471, 0.452, 0.7816], ["O", 0.4866, 0.6362, 0.3312], ["O", 0.9997, 0.0844, 0.9097], ["O", 0.6865, 0.4459, 0.4787], ["O", 0.4908, 0.2562, 0.2791], ["O", 0.4354, 0.6139, 0.2446], ["P", 0.8665, 0.9901, 0.484], ["O", 0.3897, 0.1726, 0.3585], ["O", 0.0446, 0.533, 0.5406], ["O", 0.2165, 0.098, 0.7683], ["P", 0.0089, 0.4961, 0.5926], ["O", 0.3351, 0.67, 0.7051], ["O", 0.7861, 0.2115, 0.5391], ["O", 0.9125, 0.4418, 0.2449], ["O", 0.9782, 0.3446, 0.5967], ["O", 0.3405, 0.2907, 0.7148], ["O", 0.7058, 0.4659, 0.2376], ["O", 0.9493, 0.9072, 0.3482], ["O", 0.2645, 0.0326, 0.2295], ["O", 0.9373, 0.2921, 0.2974], ["O", 0.0753, 0.2856, 0.5144], ["O", 0.5871, 0.4285, 0.7213], ["P", 0.2607, 0.1135, 0.82], ["O", 0.6448, 0.7387, 0.8896], ["P", 0.3175, 0.9311, 0.2415], ["P", 0.9114, 0.5552, 0.8887], ["O", 0.9341, 0.3717, 0.4734], ["O", 0.9592, 0.272, 0.214], ["P", 0.4077, 0.6455, 0.2896], ["O", 0.3233, 0.0248, 0.8257], ["O", 0.9555, 0.0894, 0.2961], ["O", 0.6673, 0.854, 0.5993], ["O", 0.9947, 0.9955, 0.4864], ["O", 0.2247, 0.7482, 0.8544], ["O", 0.0422, 0.9456, 0.2666], ["O", 0.4676, 0.677, 0.6378], ["P", 0.7774, 0.254, 0.894], ["O", 0.64, 0.6795, 0.5076], ["O", 0.9027, 0.626, 0.2933], ["O", 0.2467, 0.4533, 0.6563], ["P", 0.6895, 0.7171, 0.4616], ["P", 0.1475, 0.3922, 0.3861], ["P", 0.1252, 0.6027, 0.8622], ["O", 0.5871, 0.6504, 0.4214], ["O", 0.4415, 0.3545, 0.4138], ["P", 0.3911, 0.2458, 0.3128], ["P", 0.037, 0.1216, 0.8582], ["O", 0.3435, 0.2594, 0.8328], ["P", 0.8321, 0.2183, 0.5856], ["P", 0.9447, 0.1858, 0.3302], ["O", 0.8317, 0.5067, 0.406], ["P", 0.4592, 0.4298, 0.7316], ["O", 0.7422, 0.2375, 0.6227], ["P", 0.0352, 0.5269, 0.4876], ["H", 0.6395, 0.3929, 0.2577], ["H", 0.5407, 0.0784, 0.2402], ["H", 0.0171, 0.2368, 0.2242], ["H", 0.0135, 0.7072, 0.2148], ["H", 0.9458, 0.1258, 0.9188], ["H", 0.5648, 0.0771, 0.9023], ["H", 0.436, 0.806, 0.9142], ["H", 0.6948, 0.701, 0.8753]]}, "definitions": "The barrier for holes is the channel's valence edge less the insulator's, and that for electrons is the insulator's conduction edge less the channel's. By our own rule, the glass's valence edge passes over one filled level for every 20 anions, which in oxides usually puts it 0.2 to 0.7 eV under the highest, and with nitrogen can put it further. Its conduction edge passes over up to as many empty levels that are spread over fewer than ten atoms.", "notes_on_the_results": {"why_null": "Most of this design's stacks have no gap, so charge can cross their interfaces and pin the line-up. The mean barriers are left null, as are those of each stack with no gap."}, "run_times": ["r²SCAN and HSE06 on the channel in our DFT code, 2 runs (3 to 12 atoms): 10 to 58 s each on 16 vCPUs (AMD EPYC).", "melt, quench and vibrations of the glass with PET-MAD, 6 runs (105 atoms): 2,076 to 3,043 s each on 4 vCPUs (AMD EPYC).", "r²SCAN relaxation of the glass in our DFT code, 6 runs (105 atoms): 503 to 1,063 s each on 16 vCPUs (AMD EPYC, Intel Xeon).", "levels of the glass in our DFT code, once with HSE06 and twice with dielectric-dependent PBE0, 6 runs (105 atoms): 266 to 417 s each on 16 vCPUs (AMD EPYC, Intel Xeon).", "melt and quench of the film with PET-MAD, 16 runs (145 atoms): 1,840 to 4,997 s each on 4 vCPUs (AMD EPYC).", "relaxation of the sheet on the film with PET-MAD and D3, 16 runs (181 atoms): 551 to 871 s each on 4 vCPUs (AMD EPYC).", "r²SCAN+rVV10 relaxation of the stack in our DFT code, 16 runs (181 atoms): 89 to 230 s each on 16 vCPUs (AMD EPYC, Intel Xeon)."]}